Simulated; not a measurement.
{"formula": "ScIr2Ga2", "space_group": "P4/mbm", "property": "Bader charges", "method": {"name": "r²SCAN, with Bader's analysis of the density", "program": "our DFT code", "known_error": "In our tests on over 100 crystals, our DFT code's and VASP's mean charges of an element differed by 0.01 e in the median, and by about 0.3 e at most, in perchlorates, where our DFT code's match a calculation with all the electrons."}, "notes": ["A Bader charge is not an oxidation state: in a salt it's usually smaller, and in an alloy it also counts how the atoms share the space.", "Our own script averages the atoms' charges, and gives any maximum of the density on a bond between two like atoms of a non-metal or metalloid to those atoms.", "Electrons between the atoms, as in an electride, count as an atom's unless the density has a maximum there.", "The values leave out spin–orbit coupling."], "caution": "The crystal's structure or ground state is in some doubt; see the notes after the results.", "structure": {"cell": {"a": 7.342, "c": 2.857}, "sites": [["Sc", "2a", 0, 0, 0], ["Ir", "4h", 0.1736, 0.6736, 0.5], ["Ga", "4g", 0.375, 0.875, 0]], "relaxed_in": "r²SCAN", "starting_structure": "a calculated one from the Alexandria database"}, "values": {"mean_charges_e": {"Sc": 1.5, "Ir": -1.29, "Ga": 0.55}, "mean_basin_volumes_Å3": {"Sc": 11.2, "Ir": 21.5, "Ga": 11.4}}, "ground_state": {"method": "r²SCAN", "program": "our DFT code", "energy_above_hull_meV_per_atom": 106, "magnetic_order": "ferromagnetic", "kind_of_order_is_decided_in_this_method": false}, "notes_on_the_results": {"notes": ["The remaining notes are on the crystal's structure and ground state.", "The magnetic order is undecided, since the lowest states are too close to rank with confidence. DFT often gives a metal weak moments that the real one lacks, so this one's may not be real."]}, "run_times": {"this_property": ["Our DFT code, r²SCAN single point with Bader charges (10 atoms, 576 k-points, spin-polarised): 95 s on 4 vCPUs (Intel Xeon)."]}}